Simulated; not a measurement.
{"reaction": "HfCp(NEtMe)3 → HfCp(NEtMe)2 + NEtMe", "what": "Loss of NEtMe from (cyclopentadienyl)tris(ethylmethylamido)hafnium as a radical, in the gas", "ligands": {"Cp": "cyclopentadienyl", "NEtMe": "ethylmethylamido"}, "about": "Each species is calculated as one uncharged molecule in vacuum, in its lowest form found, whatever its form in a real solid, liquid or vapour. Molecules are chosen to fill series, and some have never been made.", "series": ["Loss of NEtMe from MCp(NEtMe)3 as a radical, in the gas", "Loss of X from HfCpX3 as a radical, in the gas", "Loss of NEtMe from Hf(NEtMe)3Z as a radical, in the gas", "Loss of NEtMe from Hf(NEtMe)ₙCp₄₋ₙ as a radical, in the gas"], "method": {"program": "The DFT code, in Gaussian basis sets, with all electrons and scalar relativity (X2C).", "structures": "Shapes, conformers and spins were searched with the learned potential OrbMol-v2. The lowest few of each spin were then relaxed in PBE0-D3(BJ), which also gave the harmonic vibrations. That used x2c-TZVPPall on C and H, and the energies' basis on other atoms.", "energies": "Single points on those structures, each with a search for lower electronic states, in x2c-TZVPPall (quadruple zeta from K on) with added diffuse functions, and with no counterpoise correction. Open shells are unrestricted, and so is a singlet where that lowers it. Each species has the spin that is lowest in ωB97M-V, which is the main method. ωB97M(2) is a double hybrid. Its second-order term can fail badly for a partly filled d shell, above all in the first row.", "thermal_terms": "An ideal gas at 1 bar, of rigid rotors with PBE0-D3(BJ)'s unscaled harmonic vibrations. The entropy of modes under about 100 cm⁻¹ is damped by Grimme's formula. Only one conformer counts, so entropies and free energies of floppy molecules are rough. All the methods share these terms, and the spin–orbit shift.", "charges_and_bond_orders": "Intrinsic charges and spin populations come from the DFT code's own form of intrinsic atomic orbitals, and bond orders are Wiberg–Mayer indices in similar orbitals.", "spin_orbit_coupling": "Its shift is that of self-consistent two-component PBE0, in a triple-zeta basis with spin–orbit core potentials on heavy atoms. A light degenerate radical has its first-order lowering instead, and a free F, Cl or Br atom has its hydride's shift plus that lowering (an atom's from the DFT code's built-in PBE atom)."}, "check_against_measurements": "This reaction counts as unchecked, as the check had too few cases like it. On 30 measured transition metals' bond enthalpies (nearly all to F, Cl or methyl, and none of them to Zr or Hf), ωB97M-V is off by a mean of 18 kJ/mol (4.8%), and passes the marks that were set beforehand.", "check_of_the_search": "Of 139 random reactions that were searched again, with 2.5 times the effort and other random starts, 0 of 263 species and 2 of 32 saddles came out over 4 kJ/mol lower. The largest fall in a barrier was 41 kJ/mol (13%). The reaction enthalpies moved by a mean of 0.1 kJ/mol (0.04%). That leaves out 1 whose repeat hadn't ended.", "products_less_reactants": {"enthalpy_at_298_K_kJ_per_mol": {"ωB97M-V": 376.1, "PBE0-D3(BJ)": 356.4, "r²SCAN-D4": 347.4, "ωB97M(2)": 383.7}, "agreement": "The 4 values agree on its sign. They span 36 kJ/mol, or 10% of ωB97M-V's.", "its_parts_kJ_per_mol": {"ωB97M-V electronic energy": 387.8, "spin–orbit shift": 0.1, "PBE0-D3(BJ) zero-point energy": -13.1, "heating to 298 K": 1.3}, "PBE0-D3(BJ)_entropy_at_298_K_J_per_mol_K": 210, "ωB97M-V_Gibbs_energy_at_1_bar_kJ_per_mol": {"298 K": 314, "500 K": 271, "700 K": 229}, "D3(BJ)_dispersion's_part_of_PBE0's_value_kJ_per_mol": 33.1}, "the_broken_bond_in_PBE0-D3(BJ)": {"ligand": "NEtMe", "distances_Å": {"Hf–N": 2.058}, "bond_order": 0.92, "relaxed_force_constant_N_per_m": 281, "ligand's_intrinsic_charge_e": -0.35, "ligand's_Bader_charge_e": -0.62, "electronic_energy_to_part_the_unrelaxed_fragments_kJ_per_mol": 399, "their_relaxation_afterwards_kJ_per_mol": {"the rest": -22, "the ligand": -9}}, "ceilings_on_the_rate": {"method": "A rough ceiling, as no path was searched: the equilibrium constant, times the rate at which the two products would rejoin if every collision of hard spheres 5 Å across did so, and at most kT/h. A barrier to rejoining, a change of spin or the need to line up makes the real rate lower, perhaps by powers of ten. It's the forward rate alone, in the high-pressure limit, so a small molecule at a reactor's pressure can be far slower, and a surface far faster. The rates aren't checked against measurements, and an error of 10 kJ/mol changes one 8-fold at 300 °C. The methods share their entropies, whose error can be tenfold too, and isn't in the spread.", "200 °C": {"log10_of_the_rate_per_s": {"ωB97M-V": -20.8, "PBE0-D3(BJ)": -18.6, "r²SCAN-D4": -17.6, "ωB97M(2)": -21.6}, "spread_across_methods_in_powers_of_ten": 4.0, "in_ωB97M-V": {"set_by": "the products' parting", "ΔH_kJ_per_mol": 374, "log10_of_the_prefactor_of_exp(−ΔH/RT)_per_s": 20.5}}, "300 °C": {"log10_of_the_rate_per_s": {"ωB97M-V": -13.6, "PBE0-D3(BJ)": -11.8, "r²SCAN-D4": -11.0, "ωB97M(2)": -14.3}, "spread_across_methods_in_powers_of_ten": 3.3, "in_ωB97M-V": {"set_by": "the products' parting", "ΔH_kJ_per_mol": 373, "log10_of_the_prefactor_of_exp(−ΔH/RT)_per_s": 20.4}}, "400 °C": {"log10_of_the_rate_per_s": {"ωB97M-V": -8.5, "PBE0-D3(BJ)": -7.0, "r²SCAN-D4": -6.3, "ωB97M(2)": -9.1}, "spread_across_methods_in_powers_of_ten": 2.8, "in_ωB97M-V": {"set_by": "the products' parting", "ΔH_kJ_per_mol": 372, "log10_of_the_prefactor_of_exp(−ΔH/RT)_per_s": 20.3}}}, "species": [{"species": "HfCp(NEtMe)3", "name": "(cyclopentadienyl)tris(ethylmethylamido)hafnium", "formula": "C14H29HfN3", "spin": "singlet", "starts_relaxed": {"by the learned potential": 68, "by DFT, until clearly higher": 2}, "in_PBE0-D3(BJ)": {"bonds_to_the_centre": [{"ligand": "Cp", "count": 1, "binds": "by 5 of its 5 possible donor atoms", "distances_Å": {"Hf–C": [2.516, 2.523, 2.54, 2.551, 2.564]}, "sum_of_those_bonds'_orders": 1.03, "ligand's_intrinsic_charge_e": -0.38}, {"ligand": "NEtMe", "count": 2, "distances_Å": {"Hf–N": 2.037}, "bond_order": 0.98, "relaxed_force_constant_N_per_m": 294, "ligand's_intrinsic_charge_e": -0.31}, {"ligand": "NEtMe", "count": 1, "distances_Å": {"Hf–N": 2.058}, "bond_order": 0.92, "relaxed_force_constant_N_per_m": 281, "ligand's_intrinsic_charge_e": -0.35}], "angles_degrees": {"Cp–Hf–N": [112, 117, 118], "N–Hf–N": [102, 105]}, "centre's_charge_e": {"intrinsic": 1.33, "Bader": 2.38}, "dipole_moment_D": 0.2, "highest_filled_level_eV": -5.57, "orbital_gap_eV": 5.32, "zero_point_energy_kJ_per_mol": 1087.3, "entropy_at_298_K_J_per_mol_K": 681, "strongest_harmonic_infrared_bands_[cm⁻¹,km/mol]": [[1020, 226], [2960, 192], [2970, 257], [2976, 130], [3119, 150]], "atoms_Å": "Hf 0.000 0.000 0.000; C 0.512 -2.426 0.554; C 1.211 -2.122 -0.633; C 2.204 -1.171 -0.318; C 2.132 -0.906 1.068; C 1.087 -1.678 1.605; H -0.320 -3.109 0.637; H 1.003 -2.524 -1.612; H 2.902 -0.726 -1.011; H 2.766 -0.225 1.613; H 0.769 -1.684 2.637; C -2.434 -1.766 -2.664; C -2.231 -0.334 -2.187; N -0.864 -0.009 -1.845; C -0.004 0.131 -2.996; H -2.139 -2.470 -1.883; H -3.483 -1.947 -2.909; H -1.846 -1.984 -3.557; H -2.856 -0.165 -1.308; H -2.587 0.359 -2.965; H 1.003 0.435 -2.693; H 0.101 -0.794 -3.579; H -0.375 0.909 -3.679; C -2.253 2.121 2.312; C -2.415 1.181 1.128; N -1.635 -0.045 1.217; C -2.181 -0.966 2.176; H -2.557 1.649 3.248; H -1.209 2.426 2.404; H -2.863 3.018 2.179; H -3.479 0.924 1.001; H -2.133 1.723 0.216; H -3.236 -1.189 1.956; H -1.639 -1.911 2.161; H -2.144 -0.585 3.206; C 2.965 2.725 0.827; C 1.523 2.423 1.212; N 0.700 1.931 0.128; C 0.341 2.980 -0.798; H 3.019 3.492 0.053; H 3.532 3.084 1.689; H 3.454 1.828 0.440; H 1.518 1.694 2.029; H 1.068 3.335 1.632; H -0.326 2.595 -1.570; H 1.210 3.421 -1.305; H -0.182 3.802 -0.284"}}, {"species": "HfCp(NEtMe)2", "name": "(cyclopentadienyl)bis(ethylmethylamido)hafnium", "formula": "C11H21HfN2", "spin": "doublet", "⟨S²⟩_in_ωB97M-V": 0.752, "starts_relaxed": {"by the learned potential": 40, "by DFT, until clearly higher": 2}, "in_PBE0-D3(BJ)": {"bonds_to_the_centre": [{"ligand": "Cp", "count": 1, "binds": "by 5 of its 5 possible donor atoms", "distances_Å": {"Hf–C": [2.459, 2.465, 2.482, 2.537, 2.553]}, "sum_of_those_bonds'_orders": 1.21, "ligand's_intrinsic_charge_e": -0.39}, {"ligand": "NEtMe", "count": 2, "distances_Å": {"Hf–N": 2.04}, "bond_order": 0.95, "relaxed_force_constant_N_per_m": 265, "ligand's_intrinsic_charge_e": -0.33}], "angles_degrees": {"Cp–Hf–N": [117, 131], "N–Hf–N": [112]}, "centre's_charge_e": {"intrinsic": 1.02, "Bader": 1.89}, "centre's_intrinsic_spin_population": 0.98, "dipole_moment_D": 0.55, "highest_filled_level_eV": -3.93, "orbital_gap_eV": 3.08, "zero_point_energy_kJ_per_mol": 796.5, "entropy_at_298_K_J_per_mol_K": 576, "strongest_harmonic_infrared_bands_[cm⁻¹,km/mol]": [[1017, 90], [1279, 111], [2954, 202], [2980, 185], [3025, 93]], "atoms_Å": "Hf 0.000 0.000 0.000; C 2.136 -1.231 0.663; C 1.933 -0.233 1.627; C 0.719 -0.507 2.303; C 0.192 -1.705 1.762; C 1.048 -2.132 0.719; H 2.957 -1.283 -0.036; H 2.570 0.621 1.806; H 0.308 0.061 3.123; H -0.725 -2.188 2.062; H 0.929 -3.022 0.120; C -2.999 0.400 1.838; C -3.230 0.132 0.367; N -2.005 -0.004 -0.374; C -2.250 -0.249 -1.780; H -2.471 -0.430 2.311; H -3.948 0.534 2.361; H -2.401 1.304 1.979; H -3.832 0.951 -0.060; H -3.845 -0.775 0.253; H -2.827 -1.168 -1.946; H -2.797 0.581 -2.253; H -1.306 -0.367 -2.331; C 2.944 0.909 -2.721; C 2.420 1.511 -1.424; N 1.004 1.303 -1.207; C 0.206 2.181 -2.043; H 2.443 1.331 -3.594; H 4.014 1.099 -2.830; H 2.780 -0.170 -2.729; H 2.976 1.082 -0.588; H 2.636 2.590 -1.413; H 0.471 3.233 -1.870; H 0.332 1.981 -3.116; H -0.858 2.078 -1.816"}}, {"species": "NEtMe", "name": "ethylmethylaminyl radical", "formula": "C3H8N", "smiles": "CC[N]C", "spin": "doublet", "⟨S²⟩_in_ωB97M-V": 0.754}], "run_times": ["search over shapes, conformers and spins, with the learned potential OrbMol-v2, 3 runs (12 to 47 atoms): 22 to 1,478 s each on 4 vCPUs (AMD EPYC, Intel Xeon).", "PBE0-D3(BJ) relaxations and vibrations, in the DFT code (47 atoms): 699 s on 32 vCPUs (AMD EPYC).", "single points in four functionals, with PBE0's charges and bond orders, in the DFT code (47 atoms): 370 s on 32 vCPUs (Intel Xeon).", "PBE0-D3(BJ) relaxations and vibrations, in the DFT code (35 atoms): 1,763 s on 16 vCPUs (AMD EPYC).", "single points in four functionals, with PBE0's charges and bond orders, in the DFT code (35 atoms): 421 s on 16 vCPUs (AMD EPYC).", "PBE0-D3(BJ) relaxations and vibrations, in the DFT code (12 atoms): 32 s on 4 vCPUs (AMD EPYC).", "single points in four functionals, with PBE0's charges and bond orders, in the DFT code (12 atoms): 47 s on 4 vCPUs (AMD EPYC).", "PBE0 single points without and with spin–orbit coupling, in the DFT code, 2 runs (35 to 47 atoms): 51 to 204 s each on 16 vCPUs (AMD EPYC).", "PBE0 single points without and with spin–orbit coupling, in the DFT code (12 atoms): 33 s on 4 vCPUs (AMD EPYC).", "PBE0-D3(BJ) single points of the two unrelaxed fragments, in the DFT code (35 atoms): 37 s on 16 vCPUs (AMD EPYC)."]}